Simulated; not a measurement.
{"formula": "K4NaPa3Se8", "space_group": "R-3m", "property": "relaxed structure and formation energy", "method": {"name": "r²SCAN+rVV10", "program": "dft", "known_error": "On compounds of Pa to Cm in our tests, with or without rVV10, it missed over 50 measured formation enthalpies by 0.07 to 0.08 eV per atom and 147 volumes by 2.2% on average. Its competing phases and elements may have used any of our builds. Put on one zero, their energies agreed within 0.13 meV per atom in nine of ten, but about one magnetic run in fifty ended in another state."}, "notes": ["A learned potential took the relaxation's first steps, and DFT finished it. No distortion of lower symmetry was looked for, except any that an order of spins or orbitals brings, so the crystal may be unstable against one.", "The values with spin–orbit coupling rest on a further run, with no atom moved and the spins started along c. All the others leave it out. With Pa to Cm we haven't tested the coupling's effect on the formation energy against measurement, and it can differ much between functionals and between programs.", "The hull is built from a list of measured and predicted phases of these elements, in the same method. Most of those were relaxed by a learned potential and then loosely by DFT, which in a few left the potential's cell as it was.", "In our tests the cohesive energies of Th to Cm missed by up to 1 eV per atom.", "The states at the Fermi level are averaged over about 0.1 eV.", "A label such as K1 counts that element's sites, in the structure's order.", "The formation energy is relative to bcc K, bcc Na, tetragonal Pa and trigonal Se.", "Our list of phases has no other structure of this formula, so none was compared.", "Few compounds of Pa have been made, so a missing competing phase is likelier than usual.", "A partly filled 5f shell has several states in r²SCAN, and a calculation can end in one that is up to 0.1 eV per atom above the lowest, with another gap and another ranking of the magnetic orders.", "The moments on protactinium are the spins alone, without the orbital moment, which opposes the spin and is usually as large or larger. The real moments on protactinium, and their order, may be quite different, or they may vanish.", "Protactinium has no stable isotope, so this crystal is radioactive.", "r²SCAN puts the filled 5f levels of protactinium too high and the empty ones too low, which can close a gap, and then makes its magnetic order unreliable.", "r²SCAN+rVV10 can give a metal moments that are too large, or that the real one lacks, and can choose the wrong order."], "caution": "Some of these results are doubtful; see the notes after them.", "values": {"formation_energy_eV_per_atom": -1.603, "energy_above_hull_meV_per_atom": 25, "cohesive_energy_eV_per_atom": 4.54, "band_gap_eV": 0.0, "states_at_fermi_level_per_eV_per_atom": 0.39, "unenhanced_sommerfeld_coefficient_mJ_per_K2_per_mol_of_atoms": 0.93, "density_g_per_cm3": 5.29, "volume_Å3_per_atom": 29.49, "magnetic_order": "ferromagnetic", "kind_of_order_is_decided_in_this_method": false, "net_moment_μB_per_formula_unit": 4.0, "formation_energy_with_spin_orbit_eV_per_atom": -1.6, "band_gap_with_spin_orbit_eV": 0.0, "states_at_fermi_level_with_spin_orbit_per_eV_per_atom": 0.45, "dimensions_of_bonding": 3, "is_polar": false, "nearest_neighbours_Å": {"Pa–Se": 2.88, "Na–Se": 3.0, "K–Se": 3.22}, "neighbours": {"K1": "6 Se at 3.22 Å [KSe₆ octahedron, angles 78 to 102°]", "K2": "6 Se (2 at 3.28 and 4 at 3.32 Å) [KSe₆ octahedron, angles 80 to 100°]", "Na": "6 Se at 3.00 Å [NaSe₆ octahedron, angles 86 to 94°]", "Pa": "6 Se (4 at 2.88 and 2 at 2.93 Å) [PaSe₆ octahedron, angles 87 to 93°]", "Se1": "3 Pa at 2.93 Å and 3 K at 3.28 Å", "Se2": "2 Pa at 2.88 Å, 1 Na at 3.00 Å and 3 K (1 at 3.22 and 2 at 3.32 Å)"}, "lowest_mixture_of_other_formulas": [{"formula": "K2PaSe3", "space_group": "C2/m", "share_of_atoms": 0.75, "formation_energy_eV_per_atom": -1.662, "structure_is_from": "Alexandria"}, {"formula": "Na2PaSe3", "space_group": "C2/m", "share_of_atoms": 0.188, "formation_energy_eV_per_atom": -1.581, "structure_is_from": "OQMD"}, {"formula": "PaSe", "space_group": "C2/m", "share_of_atoms": 0.062, "formation_energy_eV_per_atom": -1.358, "structure_is_by_analogy": true}], "energy_above_that_mixture_meV_per_atom": 25}, "structure": {"cell": {"a": 8.469, "c": 22.789}, "sites": [["K", "3a", 0, 0, 0], ["K", "9e", 0.5, 0, 0], ["Na", "3b", 0, 0, 0.5], ["Pa", "9d", 0.5, 0, 0.5], ["Se", "6c", 0, 0, 0.2377], ["Se", "18h", 0.1605, 0.8395, 0.0966]], "relaxed_in": "r²SCAN+rVV10", "before_relaxation": {"source": "a calculated one from the Alexandria database", "space_group": "R-3m", "cell": {"a": 8.523, "c": 23.099}, "sites": [["K", "3a", 0, 0, 0], ["K", "9e", 0.5, 0, 0], ["Na", "3b", 0, 0, 0.5], ["Pa", "9d", 0.5, 0, 0.5], ["Se", "6c", 0, 0, 0.236], ["Se", "18h", 0.1594, 0.8406, 0.0978]]}}, "notes_on_the_results": {"notes": ["Through its 6 Se, Na shares edges with 6 Pa. Through its 6 Se, Pa shares edges with 2 Na and 4 Pa. That count leaves out K.", "The magnetic order is undecided, since the lowest states are too close to rank with confidence."]}, "run_times": {"relaxation_and_ground_state": ["The learned potential PET-MAD, first guess at the structure, which DFT may not use (16 atoms): 17 s on 4 vCPUs (AMD EPYC).", "r²SCAN+rVV10 single point (16 atoms, 25 k-points, spin-polarised): 25 s on 4 vCPUs (Intel Xeon).", "r²SCAN+rVV10 single point, 14 runs: from 10 s (16 atoms, 108 k-points, light settings) to 13 min (32 atoms, 256 k-points, spin-polarised) on 16 vCPUs (Intel Xeon), summing to 29 min.", "r²SCAN+rVV10 relaxation, 3 runs (spin-polarised): from 44 s (16 atoms, 108 k-points, 5 steps) to 2.9 min (64 atoms, 25 k-points, 6 steps) on 16 vCPUs (Intel Xeon), summing to 5.3 min.", "r²SCAN+rVV10 single point with band energies, 2 runs (16 atoms, 8×8×8 k-mesh, spin-polarised): 81 s (bands at 19 k-points) and 1.8 min (bands at 65 k-points) on 16 vCPUs (Intel Xeon).", "r²SCAN+rVV10 single point with density of states (16 atoms, 50 k-points, 400-point k-mesh for the density of states, spin-polarised): 34 s on 16 vCPUs (Intel Xeon).", "r²SCAN+rVV10+SOC single point with density of states (16 atoms, 50 k-points, 400-point k-mesh for the density of states): 1.9 min on 16 vCPUs (Intel Xeon).", "Together these used 11 vCPU-hours."]}}